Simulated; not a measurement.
{"formula": "Rb2KCoF6", "space_group": "C2/m", "property": "electric field gradients and quadrupole couplings", "method": {"name": "r²SCAN+U (U = 2.3 eV on Co)", "program": "dft", "known_error": "In our tests on 74 crystals, none a known magnet or with a U, 83 quadrupole couplings lay typically 10% from the measured ones, but small ones can be far off, and in four salts with nearly degenerate d orbitals Fe's Mössbauer splittings were mostly 1.6 to 3 times too large."}, "notes": ["The gradients are for atoms at rest. Vzz is the tensor's principal value of largest size. A coupling is the size of eQVzz/h, for the isotope's tabulated quadrupole moment Q (Stone, IAEA, INDC(NDS)-0833, 2021). A site's number counts its element's sites in the structure's order.", "The gradients are those of the magnetic state, whose order, uneven filling of the orbitals or slight distortion can give a site a gradient or an asymmetry that the structure's symmetry forbids. Where it makes a site's atoms differ, the largest is given. An NQR line leaves out the hyperfine field of that order, which would split it.", "The remaining notes are on the crystal's structure and ground state.", "In our tests on five chlorides and bromides, the gap in r²SCAN with a U was up to 1.5 eV too narrow. We have tested no fluoride, whose gap may be several eV too narrow.", "r²SCAN+U can choose the wrong magnetic order, or give one to a crystal that really has none.", "With a U, an order of the d orbitals can distort a crystal far more than it really does."], "caution": "Some of these results are doubtful; see the notes after them.", "structure": {"cell": {"a": 10.757, "b": 6.196, "c": 6.255, "beta": 124.67}, "sites": [["Rb", "4i", 0.2477, 0, 0.7454], ["K", "2a", 0, 0, 0], ["Co", "2d", 0, 0.5, 0.5], ["F", "4i", 0.2831, 0, 0.2382], ["F", "8j", 0.0243, 0.2792, 0.3137]], "relaxed_in": "r²SCAN+U (U = 2.3 eV on Co)", "starting_structure": "a calculated one from the Materials Project"}, "values": {"sites": {"Rb": {"Vzz_1e21_V_per_m2": -1.09, "asymmetry": 0.92, "isotope": "87Rb", "quadrupole_coupling_size_MHz": 3.51, "highest_NQR_line_MHz": 1.99}, "K": {"Vzz_1e21_V_per_m2": 0.6, "asymmetry": 0.71, "isotope": "39K", "quadrupole_coupling_size_MHz": 0.869, "highest_NQR_line_MHz": 0.469}, "Co": {"Vzz_1e21_V_per_m2": 23.8, "asymmetry": 0.08, "Vzz_axis": "along b", "isotope": "59Co", "quadrupole_coupling_size_MHz": 242, "highest_NQR_line_MHz": 51.8}, "F1": {"Vzz_1e21_V_per_m2": 6.74, "asymmetry": 0.39}, "F2": {"Vzz_1e21_V_per_m2": 7.04, "asymmetry": 0.18}}}, "ground_state": {"method": "r²SCAN+U", "program": "dft", "energy_above_hull_meV_per_atom": 0, "magnetic_order": "antiferromagnetic"}, "notes_on_the_results": {"notes": ["By Löwdin's projections, Co's d orbitals hold 6.70 electrons, and dxy + dx²−y² − (dxz + dyz)/2 − dz² is +0.80, with z along the axis of Vzz. These counts move charge from anions to cations, so they compare only between sites with like neighbours, and to about 0.03 electron. A positive imbalance makes Vzz more positive, but uneven p orbitals, which aren't counted, often outweigh it.", "Where the asymmetry is near 1, Vzz's sign and axis say little.", "The remaining notes are on the crystal's structure and ground state.", "The crystal's relaxation began in space group Fm-3m with 10 atoms in the primitive cell, and didn't keep that symmetry.", "Against the structure on which the magnetic orders were first compared, the lowest one's relaxation strains the crystal by up to 1.1% and shifts atoms by up to 0.28 Å.", "The electrons with a U may settle in several states, and this is the lowest that a search found in this cell."]}, "run_times": {"this_property": ["r²SCAN+U single point with electric field gradients (20 atoms, 108 k-points, spin-polarised): 16 s on 16 vCPUs (AMD EPYC).", "r²SCAN+U single point (20 atoms, 108 k-points, spin-polarised): 22 s on 16 vCPUs (AMD EPYC).", "Together these used 10 vCPU-minutes."]}}